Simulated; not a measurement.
{"formula": "KNaB12H12", "space_group": "P1", "property": "band gap", "method": {"name": "HSE06, without phonons or spin–orbit coupling, but for the values that name the coupling", "program": "dft"}, "notes": ["HSE06's band edges were sought on its k-mesh, at points where the ground state's bands lie at or near their edges, and where its own levels pointed to a narrower gap. So a place that symmetry doesn't fix is usually taken from those bands, and is only rough.", "Coordinates of k are in the reciprocal axes of the conventional cell."], "caution": "The crystal's structure or ground state is in some doubt; see the notes after the results.", "structure": {"cell": {"a": 7.023, "b": 7.057, "c": 11.754, "alpha": 88.26, "beta": 87.23, "gamma": 64.14}, "sites": [["K", "1a", 0.012, 0.0078, -0.0119], ["K", "1a", -0.1105, 0.8923, 0.4697], ["Na", "1a", 0.2668, 0.2159, 0.6867], ["Na", "1a", 0.5696, 0.5852, 0.1997], ["B", "1a", 0.0279, 0.4014, 0.2831], ["B", "1a", 0.0887, 0.1393, 0.2457], ["B", "1a", 0.1642, 0.2993, 0.1514], ["B", "1a", 0.1197, 0.1988, 0.3871], ["B", "1a", 0.2417, 0.4562, 0.2351], ["B", "1a", 0.2149, 0.3941, 0.3809], ["B", "1a", 0.4251, 0.7616, 0.6997], ["B", "1a", 0.3419, 0.0319, 0.1757], ["B", "1a", 0.4198, 0.6091, 0.8224], ["B", "1a", 0.3148, 0.9691, 0.3214], ["B", "1a", 0.4383, 0.2267, 0.1688], ["B", "1a", 0.4911, 0.8204, 0.8343], ["B", "1a", 0.528, 0.4846, 0.6893], ["B", "1a", 0.3913, 0.1273, 0.4045], ["B", "1a", 0.4676, 0.286, 0.3111], ["B", "1a", 0.6645, 0.6188, 0.6192], ["B", "1a", 0.6419, 0.8255, 0.7098], ["B", "1a", 0.5301, 0.0237, 0.2734], ["B", "1a", 0.6352, 0.5782, 0.9066], ["B", "1a", 0.6572, 0.3708, 0.8175], ["B", "1a", 0.7708, 0.7129, 0.8378], ["B", "1a", 0.807, 0.3775, 0.6927], ["B", "1a", 0.8774, 0.5892, 0.7048], ["B", "1a", 0.8735, 0.4362, 0.8263], ["H", "1a", -0.0458, 0.0867, 0.2231], ["H", "1a", 0.0836, 0.361, 0.0621], ["H", "1a", 0.0363, 0.3229, 0.8696], ["H", "1a", 0.0064, 0.1948, 0.4647], ["H", "1a", 0.2651, 0.8772, 0.6543], ["H", "1a", 0.2123, 0.6301, 0.2042], ["H", "1a", 0.2586, 0.6148, 0.8637], ["H", "1a", 0.1761, 0.5169, 0.4559], ["H", "1a", 0.3818, 0.9806, 0.8835], ["H", "1a", 0.445, 0.4058, 0.633], ["H", "1a", 0.388, 0.9042, 0.1017], ["H", "1a", 0.3409, 0.7971, 0.3534], ["H", "1a", 0.5509, 0.2367, 0.0913], ["H", "1a", 0.6745, 0.6324, 0.5178], ["H", "1a", 0.639, 0.9874, 0.6734], ["H", "1a", 0.4691, 0.0676, 0.4946], ["H", "1a", 0.6616, 0.2097, 0.855], ["H", "1a", 0.6283, 0.5607, 0.0081], ["H", "1a", 0.6027, 0.335, 0.3373], ["H", "1a", 0.7084, 0.8897, 0.268], ["H", "1a", 0.857, 0.7921, 0.8903], ["H", "1a", 0.9199, 0.218, 0.6447], ["H", "1a", 0.8519, 0.5382, 0.2908], ["H", "1a", 1.0393, 0.5847, 0.6642]], "relaxed_in": "r²SCAN", "starting_structure": "a calculated one from the Open Quantum Materials Database"}, "values": {"band_gap_eV": 6.48, "gap_type": "indirect", "valence_top_at": "near k = (0.17, 0.22, −0.44)", "conduction_bottom_at": "Γ", "least_direct_gap_eV": 6.52, "least_direct_gap_at": "Γ", "band_gap_with_spin_orbit_eV": 6.48}, "ground_state": {"method": "r²SCAN", "program": "dft", "energy_above_hull_meV_per_atom": 8, "band_gap_eV": 5.78, "magnetic_order": "none"}, "notes_on_the_results": {"notes": ["Spin–orbit coupling doesn't change the gap in r²SCAN on this structure, and so is taken not to change HSE06's.", "The remaining notes are on the crystal's structure and ground state.", "The crystal's relaxation moved far from the starting structure."], "on_the_method": {"known_error": "In our tests on 19 crystals other than halides to which it gave over 6 eV, HSE06 missed the measured gap, mostly an edge of absorption, by 0.65 eV on average, and was usually too narrow."}}, "run_times": {"this_property": ["HSE06 single point with band energies (52 atoms, 12 k-points, bands at 8 k-points): 56 s on 16 vCPUs (Intel Xeon).", "r²SCAN+SOC single point with band energies (52 atoms, 18 k-points, with a search for the band edges over many further k-points): 1.7 min on 16 vCPUs (Intel Xeon).", "Together these used 42 vCPU-minutes.", "Of these, the runs added for a study of the band edges with spin–orbit coupling (methods run: r²SCAN+SOC) used 27 vCPU-minutes.", "A calculation may also rest on runs that weren't added for it."]}}